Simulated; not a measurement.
{"formula": "Co3RhAs4", "space_group": "Pm", "property": "orbital make-up of the electronic states", "method": {"name": "r²SCAN, with Löwdin's projections of the states", "program": "our DFT code", "known_error": "In our tests on 61 crystals, our DFT code and VASP agreed within 0.05 eV on a centre and 1 point on a share nine times in ten, but another choice of orbitals often changes a share by 10 to 60% of itself, and typically moves a centre by 0.1 eV, or by 0.3 for an early metal's d and 0.7 for a metal's p."}, "notes": ["Our DFT code projects the states on free atoms' orbitals, made orthogonal by Löwdin's method, and our own script averages over energy, so counts and shares are approximate.", "A shell's centre is the mean energy of the middle 80% of its filled states, over all its element's atoms, and its marks are the means around their 10% and 90% points. Its count includes its share of the bonds, so a formally empty shell has one too.", "Energies are from the Fermi level, and states are counted down to −12 eV, or −17 for As 4s and As 4p. A shell may have gaps between its marks, so its centre is a mean and needn't be a level. Weight in a distant band can pull a mark far out, and the centre too.", "Densities of states are of both spins, and are converged to about 5%, except beside narrow peaks and in dips. Those at the Fermi level are averaged over about 0.1 eV, so beside a steep edge they take in its tail.", "The rest of the states lies in shells that aren't named, such as most elements' outer s, or in no orbital, as between the atoms. Most metals' empty p shells aren't projected on, so their neighbours' counts and shares take in part of that weight.", "The remaining notes are on the crystal's structure and ground state.", "r²SCAN puts the magnetic metals Cr, Fe and Co too low in energy beside many of their compounds, so one that has been made can seem unstable, most of all where that element is among its competing phases.", "r²SCAN can give a metal moments that are too large, or that the real one lacks, and can choose the wrong order."], "structure": {"cell": {"a": 5.329, "b": 3.501, "c": 5.95, "beta": 90.15}, "sites": [["Co", "1a", 0, 0, 0], ["Co", "1a", 0.4965, 0, 0.9156], ["Co", "1b", 0.4958, 0.5, 0.5115], ["Rh", "1b", 0.9955, 0.5, 0.4088], ["As", "1a", 0.3117, 0, 0.2885], ["As", "1a", 0.7846, 0, 0.6325], ["As", "1b", 0.2059, 0.5, 0.8004], ["As", "1b", 0.6952, 0.5, 0.1117]], "relaxed_in": "r²SCAN", "starting_structure": "a calculated one from the Open Quantum Materials Database"}, "values": {"filled_shells": {"Co 3d": {"electrons_per_atom": 8.0, "centre_eV": -2.13, "lower_mark_eV": -4.4, "upper_mark_eV": -0.8}, "Rh 4d": {"electrons_per_atom": 8.2, "centre_eV": -3.45, "lower_mark_eV": -6.0, "upper_mark_eV": -1.3}, "As 4s": {"electrons_per_atom": 1.7, "centre_eV": -12.16, "lower_mark_eV": -14.0, "upper_mark_eV": -7.4}, "As 4p": {"electrons_per_atom": 3.5, "centre_eV": -4.79, "lower_mark_eV": -7.6, "upper_mark_eV": -2.0}}, "states_at_the_fermi_level_per_eV_per_atom": 0.3, "mean_states_per_eV_per_atom_in_ranges_from_the_fermi_level": {"−1.5 to 0 eV": 0.88, "−0.3 to 0 eV": 0.33, "0 to 0.3 eV": 0.31, "0 to 1.5 eV": 0.55}, "shares_at_the_fermi_level_percent": {"Co 3d": 53, "As 4p": 26, "Rh 4d": 12, "As 4s": 6, "the rest": 4}, "states_at_the_fermi_level_per_eV_per_atom_of_its_element": {"Co 3d": 0.43, "Rh 4d": 0.28, "As 4s": 0.035, "As 4p": 0.16}}, "ground_state": {"method": "r²SCAN", "program": "our DFT code", "energy_above_hull_meV_per_atom": 56, "magnetic_order": "ferromagnetic"}, "notes_on_the_results": {"notes": ["Within 1.5 eV of the Fermi level the density of states, per eV and atom and averaged over about 0.1 eV, is highest (1.54) at −1.20 eV. Within 1.5 eV of the Fermi level it is lowest (0.30) at the Fermi level."]}, "run_times": {"this_property": ["Our DFT code, r²SCAN single point with density of states (8 atoms, 420 k-points, 2,717-point k-mesh for the density of states, spin-polarised): 3.0 min on 16 vCPUs (AMD EPYC)."]}}